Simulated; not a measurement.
{"formula": "MgNb2O6", "space_group": "Pbcn", "property": "relaxed structure and ground state", "method": {"name": "PBE+D3", "program": "dft", "in_general": "The crystal is relaxed with density functional theory in a plane-wave PAW code, using PBE+D3, with spin. That is PBE, a GGA functional, with the D3(BJ) correction for dispersion forces. DFT starts from a learned potential's guess (PET-MAD or PET-OMat) where that lies near the starting structure, and from the starting structure too where the guess goes far. A few collinear magnetic orders are tried wherever a moment survives, and the relaxation keeps the starting symmetry unless such an order lowers it. All this is at 0 K, for perfectly ordered crystals, without zero-point energy, spin–orbit coupling or a Hubbard U."}, "structure": {"cell": {"a": 14.228, "b": 5.733, "c": 5.035}, "sites": [["Mg", "4c", 0, 0.1663, 0.25], ["Nb", "8d", 0.1597, 0.3163, 0.7483], ["O", "8d", 0.0794, 0.1149, 0.5904], ["O", "8d", 0.0955, 0.3951, 0.0717], ["O", "8d", 0.2445, 0.375, 0.4206]], "relaxed_in": "PBE+D3", "starting_structure": "a measured one from the Crystallography Open Database", "before_relaxation": {"space_group": "Pbcn", "cell": {"a": 14.188, "b": 5.7, "c": 5.033}, "sites": [["Mg", "4c", 0, 0.1688, 0.25], ["Nb", "8d", 0.1599, 0.3181, 0.7462], ["O", "8d", 0.0796, 0.1163, 0.5923], ["O", "8d", 0.0955, 0.3944, 0.0679], ["O", "8d", 0.244, 0.3778, 0.4167]]}}, "values": {"volume_Å3_per_atom": 11.41, "density_g_per_cm3": 4.95, "formation_energy_eV_per_atom": -2.759, "band_gap_eV": 3.67, "least_direct_gap_eV": 3.67, "magnetic_order": "none"}, "measured": ["Measured at an unlisted temperature: a = 14.188 Å, b = 5.700 Å and c = 5.033 Å (Pagola et al., Journal of Solid State Chemistry, 1997; COD 9012222). The relaxed volume is 0.9% larger. In the measured cell, the relaxed fractional coordinates put every atom within 0.03 Å of its measured place."], "notes_on_the_results": {"notes": ["Relaxed MgNb₂O₆: space group Pbcn, 36 atoms in the primitive cell, 11.41 Å³ per atom, 4.95 g/cm³", "Neighbours: Mg has 6 O (2 at 2.07, 2 at 2.09 and 2 at 2.13 Å) [MgO₆ octahedron, angles 81 to 102°]. Nb has 6 O at 1.81 to 2.31 Å [NbO₆ octahedron, uneven bonds, angles 76 to 106°]. O1 has 1 Nb at 1.81 Å and 2 Mg at 2.07 and 2.13 Å. O2 has 2 Nb at 1.92 and 2.09 Å and 1 Mg at 2.09 Å. O3 has 3 Nb (1 at 1.95, 1 at 2.07 and 1 at 2.31 Å). The shortest Mg–Mg distance is 3.16 Å, Nb–Nb 3.28 Å and Mg–Nb 3.49 Å.", "Formation energy: −2.759 eV per atom, from hcp Mg (space group P6_3/mmc), bcc Nb (space group Im-3m) and O₂ molecules.", "Magnetism: no moments survive from a start with parallel spins.", "Band gap (PBE+D3): 3.67 eV, direct, at Γ."]}, "run_times": {"this_calculation": ["The learned potential PET-MAD, first guess at the structure, which DFT may not use (36 atoms): 94 s on 4 vCPUs (AMD EPYC).", "PBE+D3 single point, 2 runs (36 atoms): 18 s (100 k-points) and 21 s (24 k-points, spin-polarised) on 4 vCPUs (AMD EPYC).", "PBE+D3 relaxation (36 atoms, 24 k-points, 6 steps): 10 s on 16 vCPUs (Intel Xeon).", "PBE+D3 single point with band energies (36 atoms, 24 k-points, bands at 47 k-points): 15 s on 16 vCPUs (Intel Xeon).", "PBE+D3 single point with band energies (36 atoms, 24 k-points, bands at 19 k-points): 28 s on 4 vCPUs (AMD EPYC).", "s-dftd3, D3 dispersion energies at several volumes (36 atoms): 1 s on 4 vCPUs (AMD EPYC).", "Together these used 17 vCPU-minutes."]}}